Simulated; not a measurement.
{"formula": "HfZn11Al", "space_group": "C2/m", "property": "optical response and colour of a metal", "method": {"name": "r²SCAN", "program": "dft", "known_error": "In our tests on 21 metals, its reflectance near 633 nm missed the measured one by 4 percentage points in the median, but by 19 to 28 in copper, TiN and AuAl₂, and in an earlier test by 38 in VN."}, "notes": ["The spectrum is that of independent particles, without local fields or spin–orbit coupling. The free electrons' damping isn't calculated, but taken as 0.1 eV. The transitions between bands are smeared by 0.1 eV, and their lifetimes, which would smooth peaks and dips, are left out.", "A reflectance is a flat surface's at normal incidence, and the colour is that of its mirror reflection in daylight. They and ε are means over polarisations. The film is free-standing and has that mean ε, and the sunlight is AM1.5G. The sphere is far smaller than the wavelength, and a value for a range is a mean over photon energy.", "The lowest plasmon is taken as the first energy at which ε₁ rises through zero with an ε₂ under 2, or under 5 if that zero is sharp. The strongest peak of energy loss can lie far higher. Over 8 eV ε₁ often grazes zero, so the plasmon can be many eV wide, and another zero could have counted. Its energy hasn't been tested against measurement."], "values": {"unscreened_plasma_energy_of_free_electrons_eV": 5.04, "least_unscreened_plasma_energy_over_polarisations_eV": 4.76, "polarisation_of_plasmon_and_onset": "in the direction in which the crystal conducts best", "lowest_plasmon_eV": 13.39, "interband_onset_eV": null, "reflectance_percent": {"450 nm": 69, "550 nm": 64, "633 nm": 63, "650 nm": 63}, "permittivity_at_633_nm": {"ε1": 5.0, "ε2": 40}, "interband_ε2": {"0.5 eV": 54, "0.75 eV": 31, "1 eV": 29, "1.25 eV": 36, "1.5 eV": 37, "2 eV": 39, "3 eV": 27, "5 eV": 5.1}, "colour_CIELAB": {"L*": 84, "a*": 0, "b*": -4, "C*": 4}, "sunlight_absorbed_by_an_opaque_piece_percent": 36, "daylight_through_a_10_nm_film_percent": 9, "width_of_hyperbolic_range_eV": 0.0, "absorption_of_a_small_sphere_in_water_um2_per_um3": {"400 to 700 nm": 7.0, "700 to 1350 nm": 3.3}, "mean_interband_ε2_from_800_to_2500_nm": 35}, "structure": {"cell": {"a": 5.173, "b": 12.143, "c": 6.57, "beta": 112.78}, "sites": [["Hf", "2a", 0, 0, 0], ["Zn", "2d", 0, 0.5, 0.5], ["Zn", "4e", 0.25, 0.25, 0], ["Zn", "8j", 0.1026, 0.3933, 0.2109], ["Zn", "8j", 0.1756, 0.1765, 0.3503], ["Al", "2c", 0, 0, 0.5]], "relaxed_in": "r²SCAN", "starting_structure": "a calculated one from the Alexandria database"}, "ground_state": {"method": "r²SCAN", "program": "dft", "energy_above_hull_meV_per_atom": 29, "magnetic_order": "none"}, "notes_on_the_results": {"notes": ["The free electrons' plasma energy is 5.04 eV (5.5 at 5° from a, 4.8 along b and 4.8 nearly perpendicular to the ab plane). The plasmon is given for light polarised in the direction in which the crystal conducts best. That polarisation's ε₁ first rises through zero at 0.91 eV, but with an ε₂ of 42 that is too damped to count as a plasmon. The lowest zero that is sharp, or has little loss, is the plasmon at 13.39 eV.", "Up to 8 eV, the mean ε₂ of the transitions between bands has a local peak of 41 at 2.3 eV. For light polarised in the direction in which the crystal conducts best, the ε₂ of the transitions between bands is already over 1 at 0.3 eV, the lowest energy that is looked at, so no onset is given. A clear window, in which it stays under 1 just above the plasmon, is looked for only where the plasmon lies under 5 eV.", "At 633 nm, depending on the polarisation, the reflectance runs from 61 to 64%, a contrast of 3 points.", "The absorption of a small sphere of it in water has no strong, clear peak between 0.5 and 5 eV, but rises to 47 μm² per μm³ by 5 eV. The sphere's plasmon needs ε₁ near −3.5 and a small ε₂.", "From 2.24 eV to 2.36 eV, ε₁ is negative for one polarisation and positive for another. But to count as hyperbolic it has to be larger in size than ε₂ in both, and no such range is 0.05 eV wide. Within that stretch it comes nearest at 2.29 eV, where ε is −2.8 + 44i at 25° from a and 2.9 + 41i along b."]}, "run_times": {"this_property": ["r²SCAN single point with independent-particle optics (13 atoms, 375 k-points, 146 bands, k·p interpolation between the k-points): 74 s on 16 vCPUs (AMD EPYC)."]}}